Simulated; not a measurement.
{"material": "amorphous Si₀.₈Zr₀.₂O₂ on monolayer WS₂", "family": "amorphous insulators on monolayer channels", "design": {"channel": "WS2", "host": "Si", "guest": "Zr", "share": 0.2, "nitrogen": 0}, "what": "one periodic stack of amorphous Si₀.₈Zr₀.₂O₂ and monolayer WS₂, with two interfaces", "formula": "W12Zr8H8O84S24Si32", "method": "A stack is periodic, with one perfect trigonal prismatic sheet of 12 formula units between the two faces of a film of the insulator. The film was melted and quenched alone by the learned potential PET-MAD, with every mass set to 25 u, and four hydrogens on each face, which extra anions balance (two H₂O in an oxide). Restraints kept it within 21 Å, the anions apart, and each hydrogen on an anion near its face. That potential, with D3's dispersion, laid the sheet on the film and set the stack's height. Then r²SCAN+rVV10 relaxed its atoms for up to about eight steps at Γ, and r²SCAN at one other k-point lined up the sheet and the film's middle by the potentials at their atoms. The insulator's edges are medians over 6 cells of the glass alone, which PET-MAD quenched and r²SCAN relaxed. They are from PBE0 with 1/ε∞ of exact exchange, in one snapshot of PET-MAD's zero-point and 300 K vibrations. The sheet is cut from the 2H crystal, as r²SCAN+rVV10 relaxes that. Its edges are the free sheet's in HSE06, each moved as spin–orbit coupling moves r²SCAN's. The code is our DFT code, but for the crystal, the spin–orbit shifts and the glass's ε∞, which are VASP's.", "check_against_measurements": {"summary": "This method failed its check, against 20 barriers for holes by photoemission on MoS₂ and WS₂ of one or more layers. A change of insulator was 1.31 eV off (root mean square), where 0.5 was allowed and predicting no change gives 1.28. The values were 1.0 eV off, and the worst, one each of TiO₂ and ZnO, 2.5 eV. Three changes of channel on silica were 0.95 eV off, against 0.57. Six conduction edges by internal photoemission were from 0.4 eV too low to 1.4 eV too high. These figures are from before hydrogen was tethered to the anions in the melt. The channel's gap, which the barrier for electrons subtracts, is unchecked, as are the density, the permittivity and the bonds.", "properties": {}}, "caveats": ["The barriers rest on the dipoles of the film's faces, which the potential and the assumed amount of hydrogen set, and the standard errors leave that out. The potential feels no long-range field, and nothing keeps a film unpolarised. So a stack's barriers are for the film's middle, between faces whose own can differ by 2 eV. An insulator that is grown on a sheet may meet it quite differently, and its screening of the sheet's gap isn't included.", "A stack has a gap if r²SCAN gives it over 0.3 eV at its one k-point. The others are averaged in, and the mean is unsound if they are the majority.", "By our own rule, a cell is partly crystallised if its cations' strongest Bragg peak is over half a perfect crystal's. Glassy ones have 0.15 to 0.4 of it, and some lie between.", "The hybrid's gaps of these glasses can miss those of real films by about 2 eV either way. Silica's is 9.9 eV against a measured 8.9 (Afanas'ev and Stesmans, 2000).", "The quick quench leaves defects in some films, such as molecules of water, or silicon with under four anions."], "against_photoemission": "This very pair wasn't compared. In the check's SiO₂ on monolayer WS₂, the barrier for holes is 0.97 eV above one group's measured value. In the check's SiO₂ on multilayer WS₂, the insulator's conduction edge over the channel's valence edge is 0.59 eV above one group's measured value, and the barrier for holes is 0.85 eV above one group's measured value. This design may miss by another amount.", "this_stack": {"electron_barrier_ev": 2.429, "hole_barrier_ev": 4.462, "r2scan_gap_at_one_k_point_ev": 1.92}, "mean_of_all_stacks": {"electron_barrier_ev": 2.551, "hole_barrier_ev": 4.341, "percent_with_a_gap": 100.0}, "partly_crystallised": false, "strongest_bragg_peak_of_the_cations": 0.207, "closest_pair_across_without_hydrogen": {"atoms": "S–O", "angstrom": 2.97}, "hydrogens_on_no_anion": 0, "quench_ps": 13.8, "structure_from_learned_potential": {"lattice_angstrom": [[10.97, 0.0, 0.0], [-5.485, 9.5, 0.0], [0.0, 0.0, 27.21]], "sites_fractional": [["W", 0.1742, 0.6722, 0.0518], ["S", 0.8406, 0.3391, 0.9939], ["S", 0.842, 0.3402, 0.1086], ["W", 0.3416, 0.0071, 0.0517], ["S", 0.0089, 0.6732, 0.9939], ["S", 0.0076, 0.6737, 0.1087], ["W", 0.1741, 0.1728, 0.0505], ["S", 0.8415, 0.8398, 0.9933], ["S", 0.8417, 0.8406, 0.1084], ["W", 0.3407, 0.506, 0.0512], ["S", 0.0076, 0.1735, 0.9931], ["S", 0.008, 0.1726, 0.1076], ["W", 0.5082, 0.8397, 0.0517], ["S", 0.1745, 0.5066, 0.9939], ["S", 0.1738, 0.505, 0.1089], ["W", 0.5083, 0.3406, 0.0517], ["S", 0.1763, 0.0064, 0.9935], ["S", 0.1745, 0.0073, 0.1084], ["W", 0.6756, 0.6736, 0.051], ["S", 0.3426, 0.3402, 0.9937], ["S", 0.3394, 0.339, 0.1082], ["W", 0.8413, 0.0061, 0.0506], ["S", 0.5079, 0.6736, 0.9941], ["S", 0.5082, 0.6725, 0.1086], ["W", 0.6744, 0.1736, 0.0517], ["S", 0.3411, 0.839, 0.9952], ["S", 0.3416, 0.8403, 0.1092], ["W", 0.8419, 0.5069, 0.0511], ["S", 0.5083, 0.1748, 0.9951], ["S", 0.5081, 0.1742, 0.1093], ["W", 0.0079, 0.8401, 0.051], ["S", 0.6742, 0.5058, 0.9938], ["S", 0.6763, 0.5081, 0.1083], ["W", 0.0081, 0.3397, 0.051], ["S", 0.6731, 0.0066, 0.9941], ["S", 0.6756, 0.0072, 0.1087], ["Si", 0.3529, 0.1319, 0.4099], ["O", 0.8427, 0.8215, 0.7058], ["O", 0.2347, 0.0995, 0.4495], ["Si", 0.1378, 0.5239, 0.6699], ["O", 0.2369, 0.1775, 0.8351], ["Si", 0.3407, 0.437, 0.6164], ["O", 0.827, 0.5388, 0.2942], ["O", 0.8377, 0.3575, 0.5567], ["O", 0.4702, 0.8309, 0.6559], ["O", 0.001, 0.9763, 0.4992], ["Zr", 0.6076, 0.8867, 0.6014], ["O", 0.6972, 0.9324, 0.359], ["O", 0.7874, 0.9782, 0.6545], ["Si", 0.0004, 0.3218, 0.3641], ["Si", 0.5818, 0.4122, 0.4347], ["Zr", 0.6018, 0.5956, 0.5276], ["O", 0.0865, 0.9067, 0.8249], ["O", 0.4937, 0.4831, 0.6379], ["O", 0.2147, 0.0534, 0.7469], ["O", 0.6751, 0.1099, 0.4695], ["O", 0.3423, 0.981, 0.3904], ["O", 0.853, 0.3302, 0.37], ["O", 0.5461, 0.2691, 0.8717], ["O", 0.9024, 0.8946, 0.41], ["O", 0.2349, 0.0987, 0.5508], ["O", 0.7394, 0.6999, 0.3362], ["O", 0.0024, 0.18, 0.863], ["O", 0.302, 0.261, 0.2669], ["Si", 0.9287, 0.208, 0.2633], ["O", 0.5075, 0.2412, 0.4305], ["O", 0.9833, 0.8306, 0.3127], ["O", 0.0146, 0.2529, 0.2121], ["Si", 0.8485, 0.9739, 0.7149], ["O", 0.2478, 0.4075, 0.8715], ["Si", 0.5734, 0.7997, 0.767], ["O", 0.6106, 0.1444, 0.3491], ["Zr", 0.7808, 0.0441, 0.8221], ["O", 0.3651, 0.9525, 0.7102], ["Zr", 0.5887, 0.3986, 0.674], ["O", 0.2638, 0.5094, 0.6432], ["O", 0.1332, 0.4558, 0.3885], ["Si", 0.3193, 0.0683, 0.7024], ["O", 0.3466, 0.1917, 0.3561], ["O", 0.5474, 0.0274, 0.2415], ["O", 0.5788, 0.4627, 0.3783], ["O", 0.4937, 0.6572, 0.3615], ["O", 0.5318, 0.973, 0.556], ["O", 0.4311, 0.014, 0.9079], ["Si", 0.9074, 0.5883, 0.4383], ["Si", 0.1896, 0.1077, 0.6078], ["O", 0.8758, 0.2169, 0.7781], ["Si", 0.3665, 0.8087, 0.7005], ["O", 0.5065, 0.8801, 0.4132], ["O", 0.6419, 0.1031, 0.8429], ["O", 0.5436, 0.2667, 0.2803], ["Zr", 0.4347, 0.0245, 0.3097], ["O", 0.9139, 0.982, 0.7778], ["O", 0.9805, 0.1371, 0.7069], ["O", 0.9607, 0.7331, 0.4678], ["O", 0.2534, 0.5236, 0.4739], ["Si", 0.2161, 0.4118, 0.5185], ["O", 0.0027, 0.5196, 0.4542], ["Si", 0.8987, 0.8423, 0.4654], ["O", 0.4516, 0.2274, 0.7063], ["O", 0.5718, 0.2209, 0.5306], ["Si", 0.9253, 0.8763, 0.8186], ["Si", 0.9712, 0.3758, 0.5872], ["O", 0.0944, 0.11, 0.3292], ["O", 0.6516, 0.3144, 0.6239], ["O", 0.4373, 0.8447, 0.32], ["O", 0.7305, 0.5426, 0.718], ["O", 0.7413, 0.7532, 0.4872], ["O", 0.3999, 0.9731, 0.4801], ["O", 0.9537, 0.2385, 0.6151], ["Zr", 0.7438, 0.3359, 0.3074], ["Si", 0.1574, 0.5539, 0.4367], ["O", 0.0959, 0.4211, 0.5478], ["O", 0.0604, 0.4083, 0.712], ["O", 0.0286, 0.3213, 0.3061], ["O", 0.8324, 0.7176, 0.7961], ["O", 0.3732, 0.0416, 0.8178], ["O", 0.9335, 0.1661, 0.3899], ["O", 0.6882, 0.4914, 0.5548], ["Zr", 0.9019, 0.9519, 0.34], ["O", 0.8008, 0.2474, 0.2566], ["O", 0.5205, 0.3959, 0.2039], ["O", 0.1623, 0.2553, 0.4985], ["O", 0.5163, 0.502, 0.2905], ["O", 0.2064, 0.6818, 0.6904], ["Si", 0.2386, 0.1373, 0.3084], ["Si", 0.471, 0.3584, 0.26], ["O", 0.8699, 0.9248, 0.8656], ["Zr", 0.7273, 0.1112, 0.4013], ["Si", 0.5757, 0.5774, 0.3425], ["O", 0.8594, 0.0477, 0.2799], ["O", 0.4195, 0.7666, 0.7502], ["O", 0.2607, 0.0115, 0.2866], ["Si", 0.5027, 0.107, 0.858], ["O", 0.2473, 0.2696, 0.6222], ["O", 0.0213, 0.0319, 0.6093], ["O", 0.7448, 0.4716, 0.4494], ["Si", 0.7551, 0.6868, 0.7424], ["Si", 0.0126, 0.2675, 0.7442], ["O", 0.9211, 0.6257, 0.38], ["O", 0.7939, 0.0112, 0.5647], ["O", 0.2405, 0.7225, 0.4261], ["Si", 0.6867, 0.3458, 0.5662], ["Si", 0.8781, 0.6745, 0.3299], ["O", 0.3533, 0.463, 0.555], ["Si", 0.1598, 0.2705, 0.8367], ["Si", 0.2299, 0.0449, 0.8061], ["Si", 0.1588, 0.1061, 0.5004], ["O", 0.2478, 0.0422, 0.6479], ["Si", 0.3648, 0.8809, 0.4314], ["Si", 0.5299, 0.8188, 0.3606], ["O", 0.5993, 0.6719, 0.7498], ["O", 0.5, 0.4616, 0.4702], ["O", 0.1463, 0.3101, 0.7807], ["Si", 0.5505, 0.0716, 0.511], ["Si", 0.8985, 0.0717, 0.61], ["O", 0.698, 0.9497, 0.7411], ["O", 0.5685, 0.7093, 0.5742], ["O", 0.61, 0.8423, 0.8232], ["O", 0.0215, 0.4991, 0.6279], ["H", 0.5597, 0.9464, 0.2386], ["H", 0.644, 0.1111, 0.2386], ["H", 0.0908, 0.234, 0.2083], ["H", 0.5152, 0.4715, 0.1881], ["H", 0.3577, 0.919, 0.9019], ["H", 0.3423, 0.4731, 0.8614], ["H", 0.9769, 0.0805, 0.8742], ["H", 0.6259, 0.3383, 0.8536]]}, "structure_after_r2scan": {"lattice_angstrom": [[10.97, 0.0, 0.0], [-5.485, 9.5, 0.0], [0.0, 0.0, 27.21]], "sites_fractional": [["W", 0.2062, 0.6405, 0.0506], ["S", 0.8729, 0.3072, 0.9922], ["S", 0.8736, 0.3084, 0.1076], ["W", 0.3734, 0.9747, 0.0503], ["S", 0.0408, 0.6414, 0.9923], ["S", 0.039, 0.6411, 0.1077], ["W", 0.2061, 0.1406, 0.0495], ["S", 0.8735, 0.8081, 0.9919], ["S", 0.873, 0.8077, 0.1074], ["W", 0.3725, 0.4744, 0.0498], ["S", 0.0395, 0.1409, 0.9919], ["S", 0.04, 0.1405, 0.1072], ["W", 0.5399, 0.8076, 0.0504], ["S", 0.206, 0.4748, 0.9923], ["S", 0.2062, 0.4734, 0.108], ["W", 0.5399, 0.3081, 0.0499], ["S", 0.2074, 0.9743, 0.992], ["S", 0.206, 0.9747, 0.1076], ["W", 0.7069, 0.6414, 0.0496], ["S", 0.373, 0.308, 0.9921], ["S", 0.3718, 0.307, 0.107], ["W", 0.873, 0.9742, 0.0498], ["S", 0.5395, 0.6416, 0.9923], ["S", 0.54, 0.6399, 0.1077], ["W", 0.7064, 0.1413, 0.0503], ["S", 0.3727, 0.8068, 0.9933], ["S", 0.3734, 0.8081, 0.1082], ["W", 0.8735, 0.4746, 0.0497], ["S", 0.54, 0.1409, 0.9929], ["S", 0.5401, 0.1423, 0.108], ["W", 0.0399, 0.808, 0.0498], ["S", 0.7064, 0.4742, 0.9919], ["S", 0.7077, 0.4751, 0.107], ["W", 0.0398, 0.3076, 0.0499], ["S", 0.7056, 0.9743, 0.9924], ["S", 0.7069, 0.9747, 0.108], ["Si", 0.3487, 0.1425, 0.4114], ["O", 0.8238, 0.8304, 0.7067], ["O", 0.2347, 0.1002, 0.4537], ["Si", 0.129, 0.5364, 0.6668], ["O", 0.2255, 0.1978, 0.8351], ["Si", 0.3316, 0.447, 0.616], ["O", 0.8307, 0.5397, 0.2976], ["O", 0.8275, 0.3699, 0.5544], ["O", 0.4577, 0.8393, 0.6569], ["O", 0.9947, 0.9882, 0.4998], ["Zr", 0.593, 0.8941, 0.6018], ["O", 0.6988, 0.9348, 0.3636], ["O", 0.7716, 0.9865, 0.6542], ["Si", 0.9819, 0.33, 0.3686], ["Si", 0.5801, 0.4206, 0.436], ["Zr", 0.5955, 0.6098, 0.5259], ["O", 0.0716, 0.9264, 0.8269], ["O", 0.4844, 0.4911, 0.6375], ["O", 0.2028, 0.0662, 0.7486], ["O", 0.6668, 0.1168, 0.473], ["O", 0.3466, 0.9975, 0.3904], ["O", 0.8369, 0.3375, 0.3798], ["O", 0.4991, 0.2371, 0.8911], ["O", 0.9112, 0.9079, 0.4094], ["O", 0.2261, 0.1112, 0.5533], ["O", 0.7418, 0.7069, 0.3368], ["O", 0.9916, 0.2046, 0.8609], ["O", 0.311, 0.2701, 0.2682], ["Si", 0.9033, 0.2004, 0.2626], ["O", 0.5065, 0.2501, 0.4303], ["O", 0.9844, 0.8353, 0.3132], ["O", 0.0138, 0.254, 0.2179], ["Si", 0.8329, 0.9844, 0.7154], ["O", 0.2365, 0.4343, 0.8656], ["Si", 0.558, 0.8155, 0.7681], ["O", 0.6163, 0.1397, 0.3471], ["Zr", 0.7685, 0.0674, 0.8213], ["O", 0.3517, 0.963, 0.7106], ["Zr", 0.5803, 0.4088, 0.6752], ["O", 0.2586, 0.5259, 0.6411], ["O", 0.1226, 0.467, 0.3876], ["Si", 0.3055, 0.079, 0.704], ["O", 0.3245, 0.2106, 0.3627], ["O", 0.5276, 0.0354, 0.2328], ["O", 0.5809, 0.4728, 0.3799], ["O", 0.4945, 0.6632, 0.3627], ["O", 0.5212, 0.9928, 0.5607], ["O", 0.4192, 0.9689, 0.9011], ["Si", 0.9046, 0.599, 0.441], ["Si", 0.1758, 0.1189, 0.6096], ["O", 0.8621, 0.2317, 0.7739], ["Si", 0.352, 0.8188, 0.7007], ["O", 0.5037, 0.8881, 0.414], ["O", 0.6342, 0.1321, 0.8418], ["O", 0.5492, 0.274, 0.2863], ["Zr", 0.4436, 0.03, 0.3053], ["O", 0.8982, 0.9971, 0.7775], ["O", 0.9667, 0.1455, 0.7049], ["O", 0.9565, 0.7439, 0.4704], ["O", 0.2496, 0.5335, 0.4731], ["Si", 0.2091, 0.4185, 0.5171], ["O", 0.003, 0.5338, 0.457], ["Si", 0.8965, 0.8542, 0.4654], ["O", 0.4391, 0.2379, 0.7061], ["O", 0.5609, 0.2354, 0.5302], ["Si", 0.9108, 0.895, 0.8198], ["Si", 0.9601, 0.3841, 0.5846], ["O", 0.0846, 0.1205, 0.3212], ["O", 0.6453, 0.3288, 0.6237], ["O", 0.4402, 0.8505, 0.3208], ["O", 0.7136, 0.5544, 0.7208], ["O", 0.7351, 0.7665, 0.4842], ["O", 0.3942, 0.9774, 0.4814], ["O", 0.9343, 0.2457, 0.6138], ["Zr", 0.755, 0.3362, 0.3084], ["Si", 0.1543, 0.5668, 0.4365], ["O", 0.0824, 0.4192, 0.5449], ["O", 0.0486, 0.4177, 0.7075], ["O", 0.9706, 0.323, 0.3084], ["O", 0.8191, 0.7351, 0.798], ["O", 0.3592, 0.0575, 0.8203], ["O", 0.9301, 0.1762, 0.3925], ["O", 0.6813, 0.5072, 0.5549], ["Zr", 0.9001, 0.9552, 0.3393], ["O", 0.7761, 0.2354, 0.2496], ["O", 0.5362, 0.3984, 0.2068], ["O", 0.1604, 0.265, 0.4952], ["O", 0.5221, 0.5101, 0.2912], ["O", 0.1931, 0.6927, 0.6886], ["Si", 0.2384, 0.151, 0.3108], ["Si", 0.4803, 0.3648, 0.2622], ["O", 0.8541, 0.9467, 0.8653], ["Zr", 0.7205, 0.112, 0.4055], ["Si", 0.5779, 0.5851, 0.3434], ["O", 0.8397, 0.044, 0.282], ["O", 0.4024, 0.7759, 0.7507], ["O", 0.2671, 0.0249, 0.294], ["Si", 0.4829, 0.0997, 0.8619], ["O", 0.2316, 0.2809, 0.6236], ["O", 0.0076, 0.0424, 0.6092], ["O", 0.7422, 0.4826, 0.4524], ["Si", 0.7384, 0.6992, 0.7449], ["Si", 0.9998, 0.2789, 0.741], ["O", 0.922, 0.6367, 0.3828], ["O", 0.7791, 0.0138, 0.5642], ["O", 0.2379, 0.7344, 0.4242], ["Si", 0.6778, 0.36, 0.5658], ["Si", 0.8796, 0.679, 0.3313], ["O", 0.3437, 0.4683, 0.5545], ["Si", 0.1489, 0.2911, 0.8341], ["Si", 0.2175, 0.0619, 0.8082], ["Si", 0.1544, 0.1151, 0.5016], ["O", 0.2315, 0.052, 0.6499], ["Si", 0.3626, 0.8931, 0.4309], ["Si", 0.5312, 0.8252, 0.3619], ["O", 0.5839, 0.6858, 0.7537], ["O", 0.495, 0.469, 0.4706], ["O", 0.1335, 0.3217, 0.7772], ["Si", 0.5408, 0.0837, 0.5131], ["Si", 0.8829, 0.0795, 0.6097], ["O", 0.6815, 0.9615, 0.7404], ["O", 0.55, 0.7185, 0.5708], ["O", 0.5934, 0.867, 0.8238], ["O", 0.0166, 0.5125, 0.6234], ["H", 0.509, 0.9605, 0.21], ["H", 0.6302, 0.1136, 0.2306], ["H", 0.0832, 0.2251, 0.2161], ["H", 0.5242, 0.4651, 0.1875], ["H", 0.409, 0.8823, 0.8883], ["H", 0.3275, 0.503, 0.8534], ["H", 0.9652, 0.1069, 0.8731], ["H", 0.5922, 0.3179, 0.8911]]}, "definitions": "The barrier for holes is the channel's valence edge less the insulator's, and that for electrons is the insulator's conduction edge less the channel's. By our own rule, the glass's valence edge passes over one filled level for every 20 anions, which in oxides usually puts it 0.2 to 0.7 eV under the highest, and with nitrogen can put it further. Its conduction edge passes over up to as many empty levels that are spread over fewer than ten atoms.", "run_times": ["r²SCAN and HSE06 on the channel in our DFT code, 2 runs (3 to 12 atoms): 22 to 28 s each on 16 vCPUs (AMD EPYC, Intel Xeon).", "melt, quench and vibrations of the glass with PET-MAD, 6 runs (105 atoms): 2,096 to 2,919 s each on 4 vCPUs (AMD EPYC).", "r²SCAN relaxation of the glass in our DFT code, 6 runs (105 atoms): 147 to 298 s each on 16 vCPUs (AMD EPYC, Intel Xeon).", "levels of the glass in our DFT code, once with HSE06 and twice with dielectric-dependent PBE0, 6 runs (105 atoms): 172 to 448 s each on 16 vCPUs (AMD EPYC, Intel Xeon).", "melt and quench of the film with PET-MAD, 16 runs (132 atoms): 1,744 to 2,681 s each on 4 vCPUs (AMD EPYC).", "relaxation of the sheet on the film with PET-MAD and D3, 16 runs (168 atoms): 298 to 774 s each on 4 vCPUs (AMD EPYC, Intel Xeon).", "r²SCAN+rVV10 relaxation of the stack in our DFT code, 16 runs (168 atoms): 59 to 331 s each on 16 vCPUs (AMD EPYC, Intel Xeon)."]}